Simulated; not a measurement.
{"formula": "HfAl3", "space_group": "I4/mmm", "property": "relaxed structure and ground state", "method": {"name": "LAK", "program": "VASP 6.6.1", "in_general": "The crystal is relaxed with density functional theory in VASP, a plane-wave PAW code, using LAK, a meta-GGA functional, with spin. DFT starts from a learned potential's guess (PET-MAD or PET-OMat) where that lies near the starting structure, and from the starting structure too where the guess goes far. A few collinear magnetic orders are tried wherever a moment survives, and the relaxation keeps the starting symmetry unless such an order lowers it. All this is at 0 K, for perfectly ordered crystals, without zero-point energy, spin–orbit coupling, a Hubbard U or long-range dispersion forces. VASP gives the energies, forces and stresses, and our own optimiser moves the atoms and the cell, with the stress corrected for the finite cutoff."}, "structure": {"cell": {"a": 3.997, "c": 17.157}, "sites": [["Hf", "4e", 0, 0, 0.1195], ["Al", "4c", 0, 0.5, 0], ["Al", "4d", 0, 0.5, 0.25], ["Al", "4e", 0, 0, 0.3751]], "relaxed_in": "LAK", "starting_structure": "a calculated one from the Materials Project", "before_relaxation": {"space_group": "I4/mmm", "cell": {"a": 3.97, "c": 17.086}, "sites": [["Hf", "4e", 0, 0, 0.1194], ["Al", "4c", 0, 0.5, 0], ["Al", "4d", 0, 0.5, 0.25], ["Al", "4e", 0, 0, 0.3751]]}}, "values": {"volume_Å3_per_atom": 17.13, "density_g_per_cm3": 6.29, "formation_energy_eV_per_atom": -0.42, "band_gap_eV": 0.0, "magnetic_order": "none"}, "notes_on_the_results": {"notes": ["Relaxed HfAl₃: space group I4/mmm, 8 atoms in the primitive cell, 17.13 Å³ per atom, 6.29 g/cm³", "Neighbours: Hf has 12 Al (4 at 2.83, 4 at 2.86 and 4 at 3.00 Å) [cuboctahedron]. Al1 has 8 Al (4 at 2.83 and 4 at 2.93 Å) and 4 Hf at 2.86 Å [cuboctahedron]. Al2 has 8 Al (4 at 2.83 and 4 at 2.93 Å) and 4 Hf at 3.00 Å [cuboctahedron]. Al3 has 4 Hf at 2.83 Å and 8 Al at 2.93 Å [cuboctahedron]. The shortest Hf–Hf distance is 4.00 Å.", "Formation energy: −0.420 eV per atom, from hcp Hf (space group P6_3/mmc) and fcc Al (space group Fm-3m).", "Magnetism: no moments survive from a start with parallel spins.", "Band gap (LAK): none, so it is a metal. The density of states at the Fermi level, averaged over about 0.1 eV, is 0.24 per eV per atom."]}, "run_times": {"this_calculation": ["The learned potential PET-MAD, first guess at the structure, which DFT may not use (8 atoms): 7 s on 4 vCPUs (AMD EPYC).", "VASP, LAK single point, 2 runs (8 atoms): 80 s (400 k-points) and 7.4 min (75 k-points, spin-polarised, light settings) on 4 vCPUs (AMD EPYC).", "The learned potential PET-OMat, finite-difference Hessian to precondition DFT's relaxation, 2 runs (8 atoms): 10 to 11 s each on 4 vCPUs (AMD EPYC).", "VASP, LAK relaxation (8 atoms, 144 k-points, 3 steps): 2.4 min on 4 vCPUs (AMD EPYC).", "VASP, LAK relaxation (8 atoms, 400 k-points, 3 steps): 2.1 min on 16 vCPUs (AMD EPYC).", "VASP, LAK single point with band energies (8 atoms, 400 k-points, bands at 87 k-points): 3.4 min on 4 vCPUs (AMD EPYC).", "Together these used 94 vCPU-minutes."]}}